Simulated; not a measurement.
{"formula": "SrCa3Mn2O8", "space_group": "P4mm", "property": "band gap and magnetic moments under pressure", "method": {"name": "r²SCAN+U (U = 1.7 eV on Mn), from cells of slightly less and more volume with the shape and atoms relaxed, at 0 K", "program": "dft", "known_error": "In our tests of r²SCAN on nine mostly stiff crystals without moments, the gap's dE/d ln V was on average 1.0 eV from the measured one and its dE/dP 7 meV per GPa, though a soft crystal's error per GPa can be many times that, and those tests say nothing of a magnet's slopes."}, "notes": ["The remaining notes are on the crystal's structure and ground state.", "In our tests on oxides, the gap in r²SCAN with a U missed measured ones by 0.5 eV on average, and was about as often too wide as too narrow.", "r²SCAN+U can choose the wrong magnetic order, or give one to a crystal that really has none."], "structure": {"cell": {"a": 3.717, "c": 11.996}, "sites": [["Sr", "1a", 0, 0, 0], ["Ca", "1a", 0, 0, 0.2929], ["Ca", "1b", 0.5, 0.5, 0.4995], ["Ca", "1b", 0.5, 0.5, 0.786], ["Mn", "1a", 0, 0, 0.6413], ["Mn", "1b", 0.5, 0.5, 0.1516], ["O", "1a", 0, 0, 0.4817], ["O", "1a", 0, 0, 0.8003], ["O", "1b", 0.5, 0.5, 0.3108], ["O", "1b", 0.5, 0.5, 0.9857], ["O", "2c", 0.5, 0, 0.1535], ["O", "2c", 0.5, 0, 0.6422]], "relaxed_in": "r²SCAN+U (U = 1.7 eV on Mn)", "starting_structure": "a calculated one from the Materials Project"}, "values": {"gap_slope_with_pressure_meV_per_GPa": 28.8, "gap_slope_with_log_volume_eV": -4.39, "least_direct_gap_slope_with_log_volume_eV": -4.39, "log_moment_slope_with_log_volume": 0.4, "hydrostatic_bulk_modulus_GPa": 152}, "ground_state": {"method": "r²SCAN+U", "program": "dft", "energy_above_hull_meV_per_atom": 14, "band_gap_eV": 1.34, "magnetic_order": "antiferromagnetic"}, "notes_on_the_results": {"notes": ["With 2% less and more volume (steps of 0.02 in ln V), and the shape and atoms relaxed, in the same magnetic order, the pressure changes by +3.19 and −2.90 GPa, which is a bulk modulus of 152 GPa. Each 1% of volume changes a by 0.33% and c by 0.34%.", "The r²SCAN+U gap changes by +89 meV when squeezed and by −86 meV when stretched, so dE/d ln V is −4.39 eV and dE/dP is 28.8 meV per GPa.", "The gap stays direct, so the least direct gap has nearly the same slope.", "The integral of the spin density's size, which is 0.45 μB per atom, changes by −0.79% when squeezed and by +0.81% when stretched, so d ln m/d ln V is 0.40."]}, "run_times": {"this_property": ["r²SCAN+U relaxation in a fixed cell, 6 runs (28 atoms, 144 k-points, spin-polarised): from 65 s (2 steps) to 1.9 min (5 steps) on 16 vCPUs (AMD EPYC), summing to 8.7 min.", "r²SCAN+U single point with band energies, 3 runs (28 atoms, 144 k-points, bands at 33 k-points, spin-polarised): 47 to 65 s each on 16 vCPUs (AMD EPYC), summing to 2.8 min.", "Together these used 3.0 vCPU-hours."]}}